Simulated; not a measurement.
{"formula": "Co2Ga5", "space_group": "P6_3/mmc", "property": "orbital make-up of the electronic states", "method": {"name": "r²SCAN, with Löwdin's projections of the states", "program": "our DFT code", "known_error": "In our tests on 61 crystals, our DFT code and VASP agreed within 0.05 eV on a centre and 1 point on a share nine times in ten, but another choice of orbitals often changes a share by 10 to 60% of itself, and typically moves a centre by 0.1 eV, or by 0.3 for an early metal's d and 0.7 for a metal's p."}, "notes": ["Our DFT code projects the states on free atoms' orbitals, made orthogonal by Löwdin's method, and our own script averages over energy, so counts and shares are approximate.", "A shell's centre is the mean energy of the middle 80% of its filled states, over all its element's atoms, and its marks are the means around their 10% and 90% points. Its count includes its share of the bonds, so a formally empty shell has one too.", "Energies are from the Fermi level, and states are counted down to −12 eV, or −17 for Ga 4s and Ga 4p. A shell may have gaps between its marks, so its centre is a mean and needn't be a level. Weight in a distant band can pull a mark far out, and the centre too.", "Densities of states are of both spins, and are converged to about 5%, except beside narrow peaks and in dips. Those at the Fermi level are averaged over about 0.1 eV, so beside a steep edge they take in its tail.", "The rest of the states lies in shells that aren't named, such as most elements' outer s, or in no orbital, as between the atoms. Most metals' empty p shells aren't projected on, so their neighbours' counts and shares take in part of that weight.", "The remaining notes are on the crystal's structure and ground state.", "r²SCAN puts the magnetic metals Cr, Fe and Co too low in energy beside many of their compounds, so one that has been made can seem unstable, most of all where that element is among its competing phases."], "values": {"filled_shells": {"Co 3d": {"electrons_per_atom": 8.0, "centre_eV": -1.91, "lower_mark_eV": -3.6, "upper_mark_eV": -0.8}, "Ga 4s": {"electrons_per_atom": 1.0, "centre_eV": -6.91, "lower_mark_eV": -11.2, "upper_mark_eV": -2.9}, "Ga 4p": {"electrons_per_atom": 2.1, "centre_eV": -4.7, "lower_mark_eV": -9.9, "upper_mark_eV": -1.2}}, "states_at_the_fermi_level_per_eV_per_atom": 0.12, "mean_states_per_eV_per_atom_in_ranges_from_the_fermi_level": {"−1.5 to 0 eV": 0.68, "−0.3 to 0 eV": 0.15, "0 to 0.3 eV": 0.16, "0 to 1.5 eV": 0.36}, "shares_at_the_fermi_level_percent": {"Co 3d": 55, "Ga 4p": 33, "Ga 4s": 8, "the rest": 4}, "states_at_the_fermi_level_per_eV_per_atom_of_its_element": {"Co 3d": 0.23, "Ga 4s": 0.013, "Ga 4p": 0.056}}, "structure": {"cell": {"a": 7.651, "c": 7.586}, "sites": [["Co", "2c", "1/3", "2/3", 0.25], ["Co", "6h", 0.8698, 0.7396, 0.25], ["Ga", "2a", 0, 0, 0], ["Ga", "6h", 0.5316, 0.0632, 0.25], ["Ga", "12k", 0.1948, 0.3896, 0.0576]], "relaxed_in": "r²SCAN", "starting_structure": "a guess, made by putting other elements into another crystal's structure, and relaxing or resizing it with learned potentials"}, "ground_state": {"method": "r²SCAN", "program": "our DFT code", "energy_above_hull_meV_per_atom": 65, "magnetic_order": "none"}, "notes_on_the_results": {"notes": ["Within 1.5 eV of the Fermi level the density of states, per eV and atom and averaged over about 0.1 eV, is highest (1.71) at −1.40 eV. It stays above half of that from −2.73 to −1.23 eV, which reaches beyond those 1.5 eV. Within 1.5 eV of the Fermi level it is lowest (0.12) at the Fermi level."]}, "run_times": {"this_property": ["Our DFT code, r²SCAN single point with density of states (28 atoms, 180 k-points, 900-point k-mesh for the density of states): 1.7 min on 16 vCPUs (Intel Xeon)."]}}